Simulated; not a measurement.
{"formula": "RbLi2AgBr4", "space_group": "I-42m", "property": "refractive index and optical absorption", "method": {"name": "r²SCAN+rVV10 by independent particles, moved to HSE06's gap, without excitons, local fields, phonons or spin–orbit coupling", "program": "dft", "known_error": "In our tests on 54 crystals with direct gaps over 1.2 eV, it missed the refractive index measured below the gap by 3% on average, while Abbe numbers were about a quarter too high, and absorption near the edge was often only half the measured."}, "notes": ["The onsets rest on HSE06's gap, which is too narrow in such halides, and leave out excitons, which lower a real edge and so take back part of that error. In our tests on five, that gap lay from 1.5 eV under the measured edge of absorption to 0.3 above it.", "The remaining notes are on the crystal's structure and ground state.", "r²SCAN+rVV10 puts Cu's and Ag's filled d levels too high, so such a compound's gap is typically 1 to 2 eV too narrow, and can close."], "caution": "Some of these results are doubtful; see the notes after them.", "structure": {"cell": {"a": 7.168, "c": 8.844}, "sites": [["Rb", "2a", 0, 0, 0], ["Li", "4d", 0, 0.5, 0.25], ["Ag", "2b", 0, 0, 0.5], ["Br", "8i", 0.2132, 0.2132, 0.3196]], "relaxed_in": "r²SCAN+rVV10", "starting_structure": "a calculated one from the Alexandria database"}, "values": {"refractive_index_at_long_wavelengths": 1.76, "electronic_permittivity": 3.09, "refractive_index_at_589_nm": 1.79, "refractive_index_at_589_nm_by_polarisation": {"across c": 1.8, "along c": 1.78}, "birefringence_at_long_wavelengths": 0.019, "birefringence_at_589_nm": 0.02, "abbe_number": 32, "onset_of_direct_absorption_at_1_per_μm_eV": 4.48, "onset_above_band_gap_eV": 0.06, "onset_of_direct_absorption_at_10_per_μm_eV": 5.54, "direct_absorption_at_589_nm_per_μm": 0, "efficiency_of_an_ideal_solar_cell_0.5_μm_thick_by_direct_absorption_percent": 0.0}, "ground_state": {"method": "r²SCAN+rVV10", "program": "dft", "energy_above_hull_meV_per_atom": 75, "magnetic_order": "none"}, "notes_on_the_results": {"notes": ["Every transition is moved up by 0.83 eV, which makes the least direct gap 4.44 eV, as in HSE06. The band gap in HSE06 is 4.42 eV, and without phonons nothing is absorbed between the two.", "The transition across r²SCAN+rVV10's least direct gap, at Γ, is allowed: its Kane energy 2|p|²/m is 2.41 eV, as a mean over polarisations (3.6 across c and 0.00 along c). That is summed over the 2 transitions within about 0.03 eV of the lowest.", "Some polarisation reaches 1 per μm at 4.46 eV, and at 4.76 eV all of them do, a spread of 0.30 eV. By axis, it is first reached at 4.46 eV across c and 4.76 eV along c.", "Up to 11 eV, the mean ε₂, smoothed by 0.1 eV, has peaks of 2.2 at 6.7 eV and 4.8 at 8.5 eV.", "Spin–orbit coupling, which is left out, narrows the band gap by 0.06 eV, and may move the onsets by as much."]}, "run_times": {"this_property": ["HSE06 single point with band energies (8 atoms, 3×3×3 k-mesh, bands at 4 k-points): 14 s on 16 vCPUs (Intel Xeon).", "r²SCAN+rVV10 single point with independent-particle optics (8 atoms, 72 k-points, 36-point k-mesh for the optics, 72 bands, k·p interpolation between the k-points): 35 s on 4 vCPUs (Intel Xeon).", "r²SCAN+rVV10 single point with independent-particle optics (8 atoms, 72 k-points, 1 k-point for the optics, 21 empty bands): 34 s on 4 vCPUs (Intel Xeon).", "Together these used 8.3 vCPU-minutes."]}}